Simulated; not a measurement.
{"formula": "Sc2Pd3Au4", "space_group": "C2/m", "property": "Bader charges", "method": {"name": "r²SCAN, with Bader's analysis of the density", "program": "our DFT code", "known_error": "In our tests on over 100 crystals, our DFT code's and VASP's mean charges of an element differed by 0.01 e in the median, and by about 0.3 e at most, in perchlorates, where our DFT code's match a calculation with all the electrons."}, "notes": ["Sites are numbered by element in the order of the structure's list, and are given only where an element's atoms differ by 0.05 e or more.", "A Bader charge is not an oxidation state: in a salt it's usually smaller, and in an alloy it also counts how the atoms share the space.", "Our own script averages the atoms' charges, and gives any maximum of the density on a bond between two like atoms of a non-metal or metalloid to those atoms.", "Electrons between the atoms, as in an electride, count as an atom's unless the density has a maximum there.", "The values leave out spin–orbit coupling."], "structure": {"cell": {"a": 9.283, "b": 4.071, "c": 8.57, "beta": 110.35}, "sites": [["Sc", "4i", 0.3281, 0, 0.7673], ["Pd", "2a", 0, 0, 0], ["Pd", "4i", 0.3332, 0, 0.4431], ["Au", "4i", 0.0047, 0, 0.3344], ["Au", "4i", 0.3349, 0, 0.1098]], "relaxed_in": "r²SCAN", "starting_structure": "a calculated one from the Alexandria database"}, "values": {"mean_charges_e": {"Sc": 1.7, "Pd": -0.38, "Au": -0.56}, "charges_of_unlike_sites_e": {"Au1": -0.53, "Au2": -0.6}, "mean_basin_volumes_Å3": {"Sc": 10.1, "Pd": 17.5, "Au": 19.8}}, "ground_state": {"method": "r²SCAN", "program": "our DFT code", "energy_above_hull_meV_per_atom": 38, "magnetic_order": "none"}, "run_times": {"this_property": ["Our DFT code, r²SCAN single point with Bader charges (9 atoms, 675 k-points): 18 s on 16 vCPUs (AMD EPYC)."]}}